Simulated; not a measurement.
{"formula": "MnPd3", "space_group": "I4/mmm", "property": "vacancy", "of": {"defect": "Pd vacancy", "site": ["Pd", "4e", 0, 0, 0.3749], "charge": 0}, "method": {"name": "r²SCAN supercell, relaxed in a fixed cell", "program": "dft", "known_error": "In 25 pure metals the vacancy's energy was 0.3 eV from the measured one on average and up to 1.1 eV off; no alloy or metallic compound was checked, and of magnetic compounds only two oxides, whose O vacancies were 0.3 and 0.9 eV too high."}, "notes": ["It is in an antiferromagnetic supercell of 80 atoms that repeats every 8.7 Å.", "In the compound the chemical potential of Pd is at most its element's, and wherever it is lower, the vacancy costs less by as much.", "An element's sites are numbered in the order in which the structure lists them.", "The remaining notes are on the crystal's structure and ground state.", "r²SCAN can give a metal moments that are too large, or that the real one lacks, and can choose the wrong order."], "values": {"formation_energy_with_its_atom_put_in_its_element_eV": 1.45, "the_same_with_no_atom_moved_eV": 1.52, "element_as": "fcc Pd (space group Fm-3m, ferromagnetic in r²SCAN, unlike the real metal; the moments lower it by about 10 meV per atom)", "change_of_net_moment_muB": 0.6}, "structure": {"cell": {"a": 3.897, "c": 15.654}, "sites": [["Mn", "4e", 0, 0, 0.1243], ["Pd", "4c", 0, 0.5, 0], ["Pd", "4d", 0, 0.5, 0.25], ["Pd", "4e", 0, 0, 0.3749]], "relaxed_in": "r²SCAN", "starting_structure": "a measured one from the Crystallography Open Database"}, "ground_state": {"method": "r²SCAN", "program": "dft", "energy_above_hull_meV_per_atom": 0, "magnetic_order": "antiferromagnetic"}, "notes_on_the_results": {"notes": ["Of the sites that DFT relaxed, the cheapest is Pd3.", "Relaxing moves the nearest atoms: 4 Mn by 0.03 Å inwards on average; 8 Pd by 0.05 Å inwards on average.", "A learned potential (PET-OMat) gave DFT its first guesses, and found no other low minimum by pushing the atoms around this vacancy. Also relaxed: Pd1, 0.03 eV higher (its largest move is Pd's 0.06 Å); Pd2, 0.05 eV higher (its largest move is Pd's 0.05 Å)."]}, "run_times": {"this_property": ["The learned potential PET-OMat, relaxations of a supercell with a vacancy (79 atoms, 3 defect positions): 34 s on 16 vCPUs (Intel Xeon).", "r²SCAN relaxation in a fixed cell, 4 runs (18 k-points, spin-polarised): from 2.5 min (79 atoms, 3 steps) to 5.8 min (79 atoms, 4 steps) on 16 vCPUs (AMD EPYC), summing to 18 min.", "r²SCAN single point, 5 runs (spin-polarised): from 1.8 min (79 atoms, 18 k-points) to 11 min (79 atoms, 140 k-points) on 16 vCPUs (AMD EPYC), summing to 23 min.", "r²SCAN single point (16 atoms, 90 k-points, spin-polarised): 38 s on 4 vCPUs (AMD EPYC).", "r²SCAN single point, 2 runs (79 atoms, 140 k-points, spin-polarised): 20 to 29 min each on 32 vCPUs (Intel Xeon).", "Together these used 37 vCPU-hours.", "Its runs, timed or not, include those on the perfect crystal, but not any shared ones behind its element's energy."]}}